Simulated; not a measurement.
{"formula": "MgBeTe2", "space_group": "I-42d", "property": "surface energy and band edges", "of": {"face": "(1 0 2)", "termination": "Te, with Mg2Be2Te2 at 0.19 Å beneath it as cut"}, "method": {"name": "r²SCAN+rVV10 on a slab, with HSE06 for the band edges that are marked so", "program": "dft", "known_error": "In our tests on ten faces, ionisation energies were on average 0.4 eV off in HSE06 and 0.8 in r²SCAN, and up to 1.1 and 1.7 too low (MgO), and seven faces' affinities 0.3 and 0.4 eV off on average, and up to 0.9 and 1.2; the surface energy is untested."}, "notes": ["The cut breaks 3.9 Be–Te (2.46 Å) and 3.9 Mg–Te (2.78 Å) bonds per nm², for the two new faces together.", "The slab is bare and stoichiometric. A learned potential (PET-OMat) chose its cut and starting positions, from which r²SCAN+rVV10 relaxed it, with its middle held. A reconstruction may have been missed.", "The remaining notes are on the crystal's structure and ground state.", "The gap in r²SCAN+rVV10 is typically 20 to 30% too narrow, by our tests.", "With spin–orbit coupling a gap in r²SCAN+rVV10 is usually too narrow, so it needn't be nearer the real one than the gap without."], "values": {"surface_energy_J_per_m2": 0.49, "ionisation_energy_eV": 5.75, "electron_affinity_eV": 3.28, "ionisation_energy_hse06_eV": 5.97, "electron_affinity_hse06_eV": 3.11, "gap_at_face_eV": 2.47, "tensile_surface_stress_averaged_over_directions_N_per_m": 0.2, "outer_atoms_move_out_from_slab_middle_A": {"Te": 0.14}}, "structure": {"cell": {"a": 6.129, "c": 11.684}, "sites": [["Mg", "4a", 0, 0, 0], ["Be", "4b", 0, 0, 0.5], ["Te", "8d", 0.294, 0.25, 0.125]], "relaxed_in": "r²SCAN+rVV10", "starting_structure": "a calculated one, made by putting other elements into a structure from the Materials Project or the Crystallography Open Database and relaxing it with the learned potential PET-OMat", "slab": {"atoms": 64, "thickness_A": 16.9, "surface_cell": {"a": 6.13, "b": 16.93, "gamma": 90.0}}}, "ground_state": {"method": "r²SCAN+rVV10", "program": "dft", "energy_above_hull_meV_per_atom": 38, "magnetic_order": "none"}, "notes_on_the_results": {"notes": ["The values leave out spin–orbit coupling, which takes the crystal's gap from 2.47 to 2.21 eV, and can move both band edges."]}, "run_times": {"this_property": ["The learned potential PET-OMat, first guess at the structure, which DFT may not use (8 atoms): 8 s on 4 vCPUs (Intel Xeon).", "The learned potential PET-OMat, screening and relaxations of candidate slabs, 3 runs (at most 128 atoms): from 31 s (1 face) to 4.5 min (13 faces) on 16 vCPUs, summing to 6.2 min.", "r²SCAN+rVV10 relaxation in a fixed cell, 2 runs (cell with vacuum): 48 s (24 atoms, 9 k-points, 5 steps) and 51 s (40 atoms, 3 k-points, 4 steps) on 4 vCPUs.", "r²SCAN+rVV10 single point, 3 runs: from 8 s (8 atoms, 54 k-points) to 68 s (24 atoms, 9 k-points, cell with vacuum) on 4 vCPUs, summing to 95 s.", "r²SCAN+rVV10 single point (40 atoms, 8 k-points, cell with vacuum): 32 s on 16 vCPUs (AMD EPYC).", "r²SCAN+rVV10 relaxation in a fixed cell, 8 runs (cell with vacuum): from 28 s (40 atoms, 9 k-points, 5 steps) to 2.5 min (64 atoms, 6 k-points, 7 steps) on 16 vCPUs, summing to 10 min.", "r²SCAN+rVV10 single point, 14 runs: from 10 s (48 atoms, 2 k-points, cell with vacuum) to 5.8 min (64 atoms, 45 k-points, cell with vacuum) on 16 vCPUs, summing to 16 min.", "r²SCAN+rVV10 single point, 5 runs: from 19 s (16 atoms, 30 k-points) to 62 s (48 atoms, 2 k-points, cell with vacuum) on 4 vCPUs (Intel Xeon), summing to 3.0 min.", "r²SCAN+rVV10 single point with band energies, 5 runs (cell with vacuum): from 2.2 min (40 atoms, 9 k-points, bands at 20 k-points) to 4.4 min (64 atoms, 8 k-points, bands at 14 k-points) on 16 vCPUs (Intel Xeon), summing to 15 min.", "r²SCAN+rVV10 single point with band energies, 2 runs (8 atoms, bands at 1 k-point): 10 s (32 k-points) and 12 s (75 k-points) on 4 vCPUs (Intel Xeon).", "HSE06 single point with band energies (8 atoms, 75 k-points, bands at 2 k-points): 27 s on 16 vCPUs (Intel Xeon).", "HSE06 single point, 5 runs (cell with vacuum): from 32 s (24 atoms, 4 k-points) to 2.5 min (48 atoms, 4 k-points) on 16 vCPUs, summing to 6.0 min.", "Together these used 15 vCPU-hours.", "These runs were for 5 cuts of its faces together."]}}